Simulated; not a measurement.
{"formula": "Ba8AuAs5", "space_group": "I-4", "property": "Bader charges", "method": {"name": "r²SCAN+rVV10, with Bader's analysis of the density", "program": "our DFT code", "known_error": "In our tests on over 100 crystals, our DFT code's and VASP's mean charges of an element differed by 0.01 e in the median, and by about 0.3 e at most, in perchlorates, where our DFT code's match a calculation with all the electrons."}, "notes": ["A Bader charge is not an oxidation state: in a salt it's usually smaller, and in an alloy it also counts how the atoms share the space.", "Our own script averages the atoms' charges, and gives any maximum of the density on a bond between two like atoms of a non-metal or metalloid to those atoms.", "The values leave out spin–orbit coupling.", "The remaining notes are on the crystal's structure and ground state.", "With spin–orbit coupling a gap in r²SCAN+rVV10 is usually too narrow, so it needn't be nearer the real one than the gap without."], "caution": "The crystal's structure or ground state is in some doubt; see the notes after the results.", "values": {"mean_charges_e": {"Ba": 1.26, "Au": -0.97, "As": -1.83}, "mean_basin_volumes_Å3": {"Ba": 29.0, "Au": 41.3, "As": 43.0}}, "structure": {"cell": {"a": 9.951, "c": 9.873}, "sites": [["Ba", "8g", 0.0687, 0.1861, 0.3129], ["Ba", "8g", 0.0776, 0.3315, 0.9444], ["Au", "2a", 0, 0, 0], ["As", "2c", 0, 0.5, 0.25], ["As", "8g", 0.13, 0.2536, 0.6265]], "relaxed_in": "r²SCAN+rVV10", "starting_structure": "a calculated one from the Alexandria database"}, "ground_state": {"method": "r²SCAN+rVV10", "program": "our DFT code", "energy_above_hull_meV_per_atom": 0, "magnetic_order": "none"}, "notes_on_the_results": {"notes": ["The remaining notes are on the crystal's structure and ground state.", "At its size, the gap in r²SCAN+rVV10 is typically 20 to 40% too narrow, by our tests, and can be under half the real one."]}, "run_times": {"this_property": ["Our DFT code, r²SCAN+rVV10 single point with Bader charges (14 atoms, 96 k-points): 23 s on 16 vCPUs (AMD EPYC)."]}}